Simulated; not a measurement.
{"formula": "Cd2Re2O7", "space_group": "Fd-3m", "property": "sound speeds, the Debye temperature, and rough estimates of the thermal conductivity", "method": {"name": "Christoffel's equation for sound, starting from the crystal as relaxed in BLYP", "program": "The DFT code for the ground state", "in_general": "The elastic constants, from strained cells in the ground state's own method, give the speeds and the Debye temperature. Cahill's model gives the conductivity of a glass, and Slack's formula a rough one for the crystal, with no scattering calculated and the anharmonicity guessed from Poisson's ratio. In our test on 51 measured crystals, with r²SCAN's elastic constants, Slack's was typically off by a factor of 2.6, either way. The ground state's own program gives the stresses. Our own scripts fit the elastic constants to them, and apply the published formulas.", "caveats": ["The ground state's runs didn't search the filling of the open d or f shell, so a state of lower energy, perhaps with a gap, may have been missed."]}, "structure": {"origin_choice": 2, "cell": {"a": 10.455}, "sites": [["Cd", "16c", 0, 0, 0], ["Re", "16d", 0.5, 0.5, 0.5], ["O", "8a", 0.125, 0.125, 0.125], ["O", "48f", 0.4369, 0.125, 0.125]], "relaxed_in": "BLYP", "starting_structure": "a measured one from the Crystallography Open Database"}, "values": {"longitudinal_sound_speed_of_a_polycrystal_in_km/s": null, "shear_sound_speed_of_a_polycrystal_in_km/s": null, "Debye_mean_of_the_sound_speeds_in_km/s": null, "highest_sound_speed_in_any_direction_in_km/s": null, "lowest_sound_speed_in_any_direction_in_km/s": null, "acoustic_impedance_of_a_polycrystal_in_MRayl": null, "Debye_temperature_from_the_elastic_constants_in_K": null, "least_lattice_thermal_conductivity_at_300_K_by_Cahill's_model_in_W/(m_K)": null, "lattice_thermal_conductivity_at_300_K_by_Slack's_formula_in_W/(m_K)": null}, "notes_on_the_results": {"notes": ["Sound, from the elastic constants by the DFT code's BLYP: not settled. This state's structure is not its own minimum, so it has no elastic constants."]}}